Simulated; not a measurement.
{"formula": "CuAu2F8", "space_group": "P2_1/c", "property": "magnetic ground state among collinear orders", "method": {"name": "r²SCAN+U (U = 3 eV on Cu)", "program": "dft", "known_error": "It can choose the wrong order, or give one to a crystal that really has none, and on three antiferromagnets of divalent Cu in our tests, r²SCAN with a U made the strongest coupling 1.3 to 1.9 times the measured one. Its competing phases and elements may have used one too. Put on one zero, their energies agreed within 0.13 meV per atom in nine of ten, but about one magnetic run in fifty ended in another state."}, "notes": ["The moments are spins alone, and a site's is that within a sphere whose radius is about 0.4 of its atom's shortest bond.", "A label such as F1 counts that element's sites, in the structure's order.", "The values with spin–orbit coupling rest on a further run, with no atom moved and the spins started along c. All the others leave it out.", "In our tests on five chlorides and bromides, the gap in r²SCAN with a U was up to 1.5 eV too narrow. We have tested no fluoride, whose gap may be several eV too narrow.", "With spin–orbit coupling a gap in r²SCAN+U is usually too narrow, so it needn't be nearer the real one than the gap without.", "Where Cu is beyond divalent, the gap and the moments can be false: r²SCAN with a U gave both to LaCuO₃, whose films are paramagnetic metals (Wang et al., arXiv:2504.07369, 2025)."], "caution": "Some of these results are doubtful; see the notes after them.", "values": {"magnetic_order": "ferromagnetic", "kind_of_order_is_decided_in_this_method": false, "net_moment_μB_per_formula_unit": 1.0, "magnetisation_T": 0.077, "site_moments_μB": {"Cu": 0.81, "F1": 0.04, "F4": 0.04}, "with_spin_orbit": {"sizes_of_spin_moments_μB": {"Cu": 0.8}, "net_spin_moment_μB_per_formula_unit": 1.0}, "without_it_on_the_same_k_points": {"sizes_of_spin_moments_μB": {"Cu": 0.81}, "net_spin_moment_μB_per_formula_unit": 1.0}, "list_of_orders": [{"order": "parallel spins", "energy_meV_per_magnetic_atom": 0}, {"order": "spins opposed in all of the Cu–Cu pairs at 5.23 Å, none at 5.32 Å and half at 6.55 Å", "energy_meV_per_magnetic_atom": 0.1}, {"order": "spins opposed in none of the Cu–Cu pairs at 5.23 Å, none at 5.32 Å and half at 6.55 Å", "energy_meV_per_magnetic_atom": 0.1}, {"order": "spins opposed in none of the Cu–Cu pairs at 5.23 Å, none at 5.32 Å and all at 6.55 Å", "energy_meV_per_magnetic_atom": 0.1}]}, "structure": {"cell": {"a": 5.321, "b": 10.872, "c": 7.61, "beta": 136.65}, "sites": [["Cu", "2a", 0, 0, 0], ["Au", "4e", 0.2345, 0.1829, 0.7603], ["F", "4e", 0.0851, 0.027, 0.7927], ["F", "4e", 0.0805, 0.7263, 0.2488], ["F", "4e", 0.3748, 0.162, 0.2282], ["F", "4e", 0.4485, 0.5918, 0.7437]], "relaxed_in": "r²SCAN+U (U = 3 eV on Cu)", "starting_structure": "a guess, made by putting other elements into another crystal's structure, and relaxing or resizing it with learned potentials"}, "ground_state": {"method": "r²SCAN+U", "program": "dft", "energy_above_hull_meV_per_atom": 0}, "notes_on_the_results": {"notes": ["By their coarse meshes of k-points, the list's energies can be several meV off.", "The lowest orders that were compared lie within 1 meV per magnetic atom of each other, so in this method the crystal would order only below about 10 K, if at all, unless other pairs of spins couple more strongly.", "The magnetic order is undecided, since the lowest states are too close to rank with confidence. One of them has opposed spins and no net moment, and the values are for another.", "This is the lowest state found from nine collinear starts. The list's distances and energies, per Cu, are from rougher runs with fewer k-points, on the structure relaxed from parallel spins. With the full k-points, and relaxed only where that promised a gain, the best other state of short period lies 0.2 meV per Cu higher. An order that turns over less often, as with two layers up and two down, lies closer to parallel spins, at +0.1 meV per Cu with the full k-points, but isn't counted as the best other state. In the rougher runs, an opposed order at +0.3 meV per Cu has a gap in r²SCAN+U that is 0.11 eV wider than parallel spins'. The list leaves out further states, from +0.3 up.", "The electrons with a U may settle in several states, and this is the lowest that a search found in this cell."]}}